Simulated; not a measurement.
{"formula": "C12H12O3", "space_group": "P-1", "property": "orbital make-up of the electronic states", "method": {"name": "r²SCAN+rVV10, with Löwdin's projections of the states", "program": "our DFT code", "known_error": "In our tests on 61 crystals, our DFT code and VASP agreed within 0.05 eV on a centre and 1 point on a share nine times in ten, but another choice of orbitals often changes a share by 10 to 60% of itself, and typically moves a centre by 0.1 eV, or by 0.3 for an early metal's d and 0.7 for a metal's p."}, "notes": ["Our DFT code projects the states on free atoms' orbitals, made orthogonal by Löwdin's method, and our own script averages over energy, so counts and shares are approximate.", "A shell's centre is the mean energy of the middle 80% of its filled states, over all its element's atoms, and its marks are the means around their 10% and 90% points. Its count includes its share of the bonds, so a formally empty shell has one too.", "What a shell has below the lowest energy that is counted, as in the 2s bands of N, O and F, is left out, so its count can be short.", "Energies are from the valence-band top, and states are counted down to −12 eV. A shell may have gaps between its marks, so its centre is a mean and needn't be a level. Weight in a distant band can pull a mark far out, and the centre too.", "The shares of the highest filled and the lowest empty state are means over any states that are degenerate with them. Those within 0.3 eV can differ, since a flatter band nearby can outweigh that state.", "The rest of the states lies in shells that aren't named, such as most elements' outer s, or in no orbital, as between the atoms.", "The remaining notes are on the crystal's structure and ground state.", "In a crystal of molecules, the gap in r²SCAN+rVV10 was typically 35 to 45% narrower than by G₀W₀ in our tests."], "values": {"filled_shells": {"C 2p": {"electrons_per_atom": 2.8, "centre_eV": -5.07, "lower_mark_eV": -9.5, "upper_mark_eV": -1.4}, "H 1s": {"electrons_per_atom": 0.7, "centre_eV": -5.58, "lower_mark_eV": -9.9, "upper_mark_eV": -3.3}, "O 2p": {"electrons_per_atom": 4.6, "centre_eV": -4.19, "lower_mark_eV": -8.9, "upper_mark_eV": -0.9}}, "shares_within_0.3_eV_of_the_valence_band_top_percent": {"C 2p": 76, "O 2p": 22, "the rest": 1}, "shares_within_0.3_eV_of_the_conduction_band_bottom_percent": {"C 2p": 78, "O 2p": 16, "H 1s": 3, "the rest": 3}, "shares_of_the_highest_filled_state_percent": {"C 2p": 79, "O 2p": 19, "the rest": 1}, "shares_of_the_lowest_empty_state_percent": {"C 2p": 78, "O 2p": 17, "H 1s": 3, "the rest": 3}}, "structure": {"cell": {"a": 7.395, "b": 8.467, "c": 8.456, "alpha": 104.87, "beta": 110.91, "gamma": 93.04}, "sites": [["C", "2i", 0.0004, 0.2513, 0.0037], ["C", "2i", 0.0336, 0.9024, 0.6505], ["C", "2i", 0.0624, 0.8899, 0.1501], ["C", "2i", 0.0834, 0.0393, 0.7986], ["C", "2i", 0.1173, 0.5326, 0.3271], ["C", "2i", 0.1623, 0.1646, 0.4481], ["C", "2i", 0.1883, 0.3306, 0.0813], ["C", "2i", 0.2438, 0.4884, 0.2221], ["C", "2i", 0.2594, 0.9607, 0.251], ["C", "2i", 0.3093, 0.0971, 0.3989], ["C", "2i", 0.3352, 0.2722, 0.0012], ["C", "2i", 0.4627, 0.728, 0.8655], ["H", "2i", -0.0035, 0.5896, 0.2568], ["H", "2i", 0.1087, 0.7005, 0.9472], ["H", "2i", 0.0541, 0.4252, 0.3495], ["H", "2i", 0.1491, 0.8541, 0.6118], ["H", "2i", 0.2022, 0.2684, 0.5667], ["H", "2i", 0.2074, 0.6227, 0.4533], ["H", "2i", 0.3726, 0.906, 0.2129], ["H", "2i", 0.3787, 0.7929, 0.937], ["H", "2i", 0.3871, 0.6029, 0.7895], ["H", "2i", 0.4612, 0.1513, 0.4787], ["H", "2i", 0.4565, 0.374, 0.868], ["H", "2i", 0.4772, 0.7968, 0.7769], ["O", "2i", 0.2751, 0.0979, 0.8963], ["O", "2i", 0.3346, 0.3669, 0.8887], ["O", "2i", 0.3898, 0.5876, 0.254]], "relaxed_in": "r²SCAN+rVV10", "starting_structure": "a measured one from the Crystallography Open Database"}, "ground_state": {"method": "r²SCAN+rVV10", "program": "our DFT code", "energy_above_hull_meV_per_atom": 193, "magnetic_order": "none"}, "notes_on_the_results": {"notes": ["The remaining notes are on the crystal's structure and ground state.", "Its volume ends 7% smaller than in the measured structure from which it began. The calculation leaves out thermal and zero-point expansion."]}, "run_times": {"this_property": ["Our DFT code, r²SCAN+rVV10 single point with density of states (54 atoms, 48 k-points, 448-point k-mesh for the density of states): 3.0 min on 16 vCPUs (Intel Xeon)."]}}